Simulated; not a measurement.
{"formula": "MgTiNi2Sb2", "space_group": "I-42d", "property": "Pockels effect", "method": {"name": "r²SCAN perturbation theory for χ⁽²⁾, the Raman tensors, the Born charges and the vibrations at Γ, in a clamped cell at 0 K and at low optical frequency", "program": "The DFT code, with our own scripts for combining those by Veithen, Gonze and Ghosez's formula", "known_error": "The error of these figures isn't known, since our tests against measurement counted no such run."}, "notes": ["The values leave out spin–orbit coupling."], "caution": "Some of these results are doubtful; see the notes after them.", "values": {"largest_r_pm_per_V": null, "largest_n3r_pm_per_V": null, "largest_n3r_over_the_permittivity_along_the_field_pm_per_V": null}, "structure": {"cell": {"a": 5.952, "c": 11.931}, "sites": [["Mg", "4a", 0, 0, 0], ["Ti", "4b", 0, 0, 0.5], ["Ni", "8d", 0.2689, 0.25, 0.125], ["Sb", "8c", 0, 0, 0.2468]], "relaxed_in": "r²SCAN", "starting_structure": "a calculated one from the Open Quantum Materials Database"}, "ground_state": {"method": "r²SCAN", "program": "dft", "energy_above_hull_meV_per_atom": 0, "magnetic_order": "none"}, "notes_on_the_results": {"notes": ["This run failed a check, so its figures are only in these notes, as calculated, and aren't given as values. In r²SCAN the least direct gap is only 0.44 eV, under our limit of 0.7 eV, below which a response of third order depends strongly on the gap, and may not be converged.", "The electrons' response keeps r²SCAN's own gap, which is about 0.4 eV on its k-mesh, though a mesh can miss the band edges. The cell is clamped, as above its acoustic resonances, so the part that a piezoelectric strain adds is left out.", "r in pm/V, with its electrons' and its ions' parts in brackets, and x, y and z along a, b and c: r₆₃ = +0.48 (+0.88, −0.40), r₄₁ = +0.37 (+0.89, −0.52), and symmetry gives the rest.", "The largest coefficient for any polarisation of the light and direction of the field is 0.49 pm/V, for light polarised at θ = 68° from z and φ = 45° from x, and a field at θ = 32° from z and φ = 45° from x. The clamped permittivity along that field is 26.0.", "Of that coefficient, taken as positive, the electrons give +0.97 pm/V and the ions −0.48. The ions' largest parts come from the vibrations at 268 cm⁻¹ (−0.19 pm/V, with its kinetic energy 70% on Mg and 24% on Ni), 252 cm⁻¹ (−0.12 pm/V, with 66% on Ti and 20% on Ni) and 247 cm⁻¹ (−0.10 pm/V, with 37% on Ti, 36% on Ni and 20% on Mg).", "The electrons' refractive index n at low frequency is 4.500 for light polarised across c and 4.474 along it. A field E changes the refractive index n by −n³rE/2.", "The product n³r reaches 44.1 pm/V, for about the same light and field as r.", "The ratio of n³r to the clamped permittivity along the field reaches 1.69 pm/V, for about the same light and field as r.", "The remaining notes are on the crystal's structure and ground state.", "Without spin–orbit coupling, a narrow gap in r²SCAN of a compound of Sb, Te, Hg or Tl can be too wide as well as too narrow."]}, "run_times": {"this_property": ["r²SCAN DFPT Raman tensors and χ⁽²⁾ with their ground state (12 atoms, 4×4×4 k-mesh, 8×8×8 k-mesh for the density and further k-points of its own for the field's response): 7.5 min on 16 vCPUs (Intel Xeon).", "r²SCAN DFPT Γ-point phonons, permittivity and Born charges with their ground state (12 atoms, 200 k-points, further k-points of its own for the field's response): 2.0 min on 16 vCPUs (AMD EPYC).", "Together these used 2.5 vCPU-hours."]}}